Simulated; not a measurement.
{"formula": "Mg3UN4", "space_group": "I4/mmm", "property": "spin–orbit splittings at the band edges", "method": {"name": "r²SCAN with spin–orbit coupling", "program": "dft", "known_error": "In our tests on 11 semiconductors with no atom heavier than tellurium, r²SCAN's split-off energies were typically 5% under the measured ones (in Carrier and Wei, arXiv:cond-mat/0403409), while its gaps are usually too narrow, and its spin splittings have had only one test against measurement (Sakano et al., arXiv:1205.3005)."}, "notes": ["The bands, and so the gap, were made self-consistent with spin–orbit coupling, with no atom moved.", "The crystal has an inversion, which with time reversal keeps every level twofold, so no band's spins are split.", "Coordinates of k are in the reciprocal axes of the conventional cell.", "The remaining notes are on the crystal's structure and ground state.", "In our tests against measurement, r²SCAN bound U₂N₃ too strongly, by 0.12 to 0.15 eV per atom, though it had UN's formation energy right.", "The gap in r²SCAN is typically 20 to 30% too narrow, by our tests.", "With spin–orbit coupling a gap in r²SCAN is usually too narrow, so it needn't be nearer the real one than the gap without."], "values": {"r²SCAN_gap_without_the_coupling_eV": 1.28, "r²SCAN_gap_with_the_coupling_eV": 0.94, "valence_top_at": "zone-boundary point k = (0, 0, 1)", "conduction_bottom_at": "zone-boundary point k = (0.5, 0.5, 0)", "valence_spin_splitting_meV": 0, "valence_spin_splitting_coefficient_α_eV_Å": 0, "conduction_spin_splitting_meV": 0, "conduction_spin_splitting_coefficient_α_eV_Å": 0}, "structure": {"cell": {"a": 4.571, "c": 8.741}, "sites": [["Mg", "2a", 0, 0, 0], ["Mg", "4d", 0, 0.5, 0.25], ["U", "2b", 0, 0, 0.5], ["N", "4c", 0, 0.5, 0], ["N", "4e", 0, 0, 0.2669]], "relaxed_in": "r²SCAN", "starting_structure": "a calculated one, made by putting other elements into a structure from the Materials Project or the Crystallography Open Database and relaxing it with the learned potential PET-OMat"}, "ground_state": {"method": "r²SCAN", "program": "dft", "energy_above_hull_meV_per_atom": 0, "magnetic_order": "none"}, "notes_on_the_results": {"notes": ["Without the coupling, the valence edge at the zone-boundary point k = (0, 0, 1) has three levels within 960 meV. With it, the second pair of levels there lies 753 meV lower than the first, and the third 1.64 eV lower. The closest fit to one threefold level has a split-off energy of 1.07 eV. That doesn't count as a value, since levels so far apart may be unrelated, and fit by chance.", "Without the coupling, the conduction edge isn't a threefold level that lies clear of the other bands, so it gets no split-off energy."]}, "run_times": {"this_property": ["r²SCAN+SOC single point with band energies (8 atoms, 5×5×5 k-mesh, with a search for the band edges over many further k-points): 9 s on 16 vCPUs (Intel Xeon)."]}}